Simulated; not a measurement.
{"formula": "Al2Si2O7", "space_group": "C2/c", "property": "electronic permittivity and Born charges", "method": {"name": "HSE06 perturbation theory, with the ions held, on the structure from r²SCAN", "program": "dft", "known_error": "In our tests of HSE06 on 19 crystals without moments, the electronic permittivity was typically 2% from the measured one, and at worst 35% too low."}, "notes": ["The indices and the reflectance, at normal incidence, hold well below the gap and above the vibrations, and the polarisability is by Clausius and Mossotti's relation. A single permittivity is a mean over directions, and the single index and the reflectance follow from the mean electronic permittivity. The principal indices are listed lowest first, and the birefringence is their spread.", "Tensors have x along a and y in the plane of a and b, and a Born tensor is that of the atom at its site's listed position, with a row for each direction of the field. An element's sites are numbered in the structure's order.", "The structure's stability wasn't tested in HSE06.", "The remaining notes are on the crystal's structure and ground state.", "The gap in r²SCAN is typically 20 to 30% too narrow, by our tests."], "values": {"electronic_permittivity": 2.66, "refractive_index": 1.63, "principal_refractive_indices": [1.622, 1.635, 1.637], "birefringence": 0.015, "reflectance_below_the_gap": 0.058, "electronic_polarisability_Å3_per_formula_unit": 9.84, "electronic_permittivity_tensor": [[2.65, 0, -0.02], [0, 2.67, 0], [-0.02, 0, 2.66]], "born_charges_e": [{"site": "Al", "mean": 2.93, "tensor": [[2.75, 0.18, -0.2], [0.02, 3.12, -0.07], [-0.22, -0.02, 2.92]]}, {"site": "Si", "mean": 3.35, "tensor": [[3.42, 0.17, 0], [0.25, 3.26, -0.02], [0.03, -0.02, 3.37]]}, {"site": "O1", "mean": -1.75, "tensor": [[-2.75, 0, -0.44], [0, -1.23, 0], [-0.42, 0, -1.29]]}, {"site": "O2", "mean": -1.84, "tensor": [[-1.85, -0.18, -0.24], [-0.21, -1.9, -0.5], [-0.2, -0.53, -1.76]]}, {"site": "O3", "mean": -1.73, "tensor": [[-1.42, -0.24, 0.18], [-0.28, -2.14, 0.41], [0.2, 0.45, -1.63]]}, {"site": "O4", "mean": -1.83, "tensor": [[-1.53, -0.25, 0.48], [-0.2, -1.72, -0.14], [0.4, -0.13, -2.24]]}]}, "measured": ["Measured on Al2Si2O7 (high-pressure phase): refractive index 1.757 (at 589 nm, mean index, synthesised above about 100 kbar, possible OH content)."], "structure": {"cell": {"a": 6.91, "b": 7.656, "c": 9.4, "beta": 111.5}, "sites": [["Al", "8f", 0.1753, 0.0743, 0.4782], ["Si", "8f", 0.2386, 0.2533, 0.7953], ["O", "4e", 0, 0.6817, 0.25], ["O", "8f", 0.1078, 0.0901, 0.1055], ["O", "8f", 0.2144, 0.4209, 0.106], ["O", "8f", 0.2192, 0.2685, 0.366]], "relaxed_in": "r²SCAN", "starting_structure": "a calculated one from the Materials Project"}, "ground_state": {"method": "r²SCAN", "program": "dft", "energy_above_hull_meV_per_atom": 8, "magnetic_order": "none"}, "run_times": {"this_property": ["HSE06 single point (22 atoms, 12 k-points): 9 s on 16 vCPUs (AMD EPYC).", "HSE06 DFPT permittivity and Born charges with their ground state (22 atoms, 12 k-points): 2.9 min on 16 vCPUs (AMD EPYC).", "Together these used 48 vCPU-minutes."]}}